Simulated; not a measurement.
{"material": "Zr5GeSb3", "space_group": "P6_3/mcm (193)", "method": "Plane-wave PAW DFT in our DFT code, on a perfect, fully ordered crystal, which may really be disordered, or stable only at another pressure or temperature. The main method, r²SCAN, relaxed it at 0 K within its space group, and searched its primitive cell for a lower electronic or magnetic state. Its Fermi surface is in r²SCAN, PBEsol, LAK (the meta-GGA of Lebeda, Aschebrock and Kümmel), HSE06 and r²SCAN with spin–orbit coupling, all from that structure and any moments, with no further search. Spin–orbit coupling is left out unless it's named. The interpolated bands were cut into sheets at a row of energies, for a thermal mean at 295 K, and Chambers's formula was summed over the electrons' semiclassical orbits on them, without magnetic breakdown. Except in any section on phonons, the scattering isn't calculated. Every state is assumed to have either the same mean free path λ or the same relaxation time, whose size then cancels from the weak-field Hall coefficient. In r²SCAN, PBEsol, LAK, HSE06 and r²SCAN with spin–orbit coupling the sheets are the program's coarser ones, since the run with the usual ones failed. The Hall tensors for assumed scattering in r²SCAN, PBEsol, LAK, HSE06 and r²SCAN with spin–orbit coupling, at 295 K, and any bands' parts of them, come instead from further runs, in which our own code summed the weak-field limit of Chambers's formula over the sheets' triangles, with no orbits. Those sheets were cut at the usual accuracy, though in LAK and r²SCAN with spin–orbit coupling without the program's optional refinement.", "definitions": "The Hall tensor R is that of E = (R B) × J, and is negative for electrons. Its mean is a third of its trace. The Hall density is 1/|eR|, from that mean, and counts the carriers only for a single round pocket. ρλ is the resistivity times an equal path, and its mean is that of the mean conductivity. The Hall mobility is the size of the mean R over the mean resistivity, so in an anisotropic metal it mixes directions. It's left out where the anisotropy is extreme, or puts it above the mobility for every choice of axes. The ballistic conductance is per area of the named plane. x lies along a, y in the plane of a and b, and z at right angles to both.", "tests": "Our tests, as shares of a Hall tensor's largest component (or of 0.5e-10 m³/C, if that is more), for assumed scattering: in the main method, finer meshes and sheets moved about 4,000 metals' tensors at 0 K by a median 0.3%, about one in 100 by over 10%, and the worst by 56%. Our own sum over the triangles stands in for the orbits where the usual sheets failed, where ρλ differs over tenfold between directions, or where the tensors at 0 and 295 K lie very far apart. In PBEsol, VASP with BoltzTraP2 repeated 131 cells of up to 8 atoms within a median 2.5% for equal paths and 5% for equal times, though a tenth were over about 20% off, and the worst 73%. The finer settings moved the mean transverse magnetoresistance at 100 T nm by a median 0.3% of itself and up to 20%, where it's over 0.001%. HSE06's k-mesh is twice as coarse as the others', and neither it nor the phonons' meshes were tested.", "lab_check": "Our Hall coefficients missed their lab check, which was fixed beforehand for equal paths. In 15 nonmagnetic compounds at room temperature, two of them silicides and none an aluminide, the main method's differed from the measured ones by a median 59%, with one sign wrong, and 5 of 14 elements' signs were wrong too. For equal times the compounds' differed by 57%, with no sign wrong. With the phonons' own scattering they differed by 39%, with no sign wrong, in the 14 that gave a value. Most of the measurements are of films or were read off figures, and three doubtful ones were left out. Other studies of three of our worst misses, which we looked for only afterwards, differ from those used by up to tenfold and lie nearer to ours, so these figures may overstate our errors up to twofold.", "series": ["Crystals in P6_3/mcm with 6 Sb, 4+6 Zr and 2 X in the primitive cell: Hall coefficients"], "doubts": ["Some of these results are doubtful; see the notes after them."], "with_the_phonons'_scattering": "Its phonons weren't calculated, so its stability is unchecked too.", "Hall_coefficient_at_295_K_for_assumed_scattering_1e-10_m3_C": {"r²SCAN": {"equal_mean_free_paths": {"field along a": -17.4, "field along c": -1.73, "mean": -12.2}, "equal_relaxation_times": {"field along a": -23.1, "field along c": -9.72, "mean": -18.7}}, "PBEsol": {"equal_mean_free_paths": {"field along a": -18.3, "field along c": -2.15, "mean": -12.9}, "equal_relaxation_times": {"field along a": -24.1, "field along c": -10.9, "mean": -19.7}}, "LAK": {"equal_mean_free_paths": {"field along a": -18.3, "field along c": -1.62, "mean": -12.7}, "equal_relaxation_times": {"field along a": -24.1, "field along c": -8.5, "mean": -18.9}}, "HSE06": {"equal_mean_free_paths": {"field along a": -17.6, "field along c": -3.17, "mean": -12.8}, "equal_relaxation_times": {"field along a": -22.9, "field along c": -10.9, "mean": -18.9}}, "r²SCAN with spin–orbit coupling": {"equal_mean_free_paths": {"field along a": -17.7, "field along c": -1.94, "mean": -12.5}, "equal_relaxation_times": {"field along a": -22.9, "field along c": -9.85, "mean": -18.5}}}, "its_mean_for_equal_paths": {"sign": "All 5 methods with a value have it negative, though they share that assumption.", "range_across_methods_1e-10_m3_C": 0.7, "as_percent_of_their_mean_size": 5.5}, "from_that_mean": {"r²SCAN": {"sign": "as of electrons", "Hall_density_1e22_per_cm3": 0.513, "Hall_density_per_atom": 0.109, "Hall_mobility_for_each_nm_of_path_cm2_V_s": 4.83}, "PBEsol": {"sign": "as of electrons", "Hall_density_1e22_per_cm3": 0.484, "Hall_density_per_atom": 0.103, "Hall_mobility_for_each_nm_of_path_cm2_V_s": 4.88}, "LAK": {"sign": "as of electrons", "Hall_density_1e22_per_cm3": 0.49, "Hall_density_per_atom": 0.104, "Hall_mobility_for_each_nm_of_path_cm2_V_s": 4.99}, "HSE06": {"sign": "as of electrons", "Hall_density_1e22_per_cm3": 0.487, "Hall_density_per_atom": 0.103, "Hall_mobility_for_each_nm_of_path_cm2_V_s": 5.06}, "r²SCAN with spin–orbit coupling": {"sign": "as of electrons", "Hall_density_1e22_per_cm3": 0.501, "Hall_density_per_atom": 0.106, "Hall_mobility_for_each_nm_of_path_cm2_V_s": 4.77}}, "by_band_in_r²SCAN_for_equal_paths": {"about": "The bands near the Fermi level, upwards in energy, but for those with next to no part. Two that a screw axis sticks together on a face of the zone count as one.", "bands": [{"percent_of_the_conductivity": 0.0, "part_of_the_mean_Hall_coefficient_1e-10_m3_C": 0.063}, {"percent_of_the_conductivity": 87.3, "part_of_the_mean_Hall_coefficient_1e-10_m3_C": -4.83}, {"percent_of_the_conductivity": 12.7, "part_of_the_mean_Hall_coefficient_1e-10_m3_C": -7.39}]}, "magnetoresistance": {"about": "The rise of the resistivity in a field, in % and to no finer than 0.001, for equal paths. It depends only on the field times the path. A mean is over fields and currents along x, y and z. These values have no lab check.", "transverse_mean": {"r²SCAN": {"100 T nm": 4.8, "1000 T nm": 92.0}, "PBEsol": {"100 T nm": 4.8, "1000 T nm": 89.0}, "LAK": {"100 T nm": 5.0, "1000 T nm": 92.0}, "HSE06": {"100 T nm": 5.0, "1000 T nm": 94.0}, "r²SCAN with spin–orbit coupling": {"100 T nm": 4.1, "1000 T nm": 92.0}}, "longitudinal_mean": {"r²SCAN": {"100 T nm": 2.6, "1000 T nm": 36.0}, "PBEsol": {"100 T nm": 2.7, "1000 T nm": 36.0}, "LAK": {"100 T nm": 2.7, "1000 T nm": 37.0}, "HSE06": {"100 T nm": 2.7, "1000 T nm": 38.0}, "r²SCAN with spin–orbit coupling": {"100 T nm": 2.2, "1000 T nm": 35.0}}, "in_r²SCAN_at_100_T_nm": {"field along x": {"current along x": 3.2, "current along y": 5.8, "current along z": 3.9}, "field along y": {"current along x": 5.8, "current along y": 3.2, "current along z": 3.9}, "field along z": {"current along x": 4.6, "current along y": 4.6, "current along z": 1.5}}}, "Fermi_surface": {"r²SCAN": {"rho_lambda_1e-16_ohm_m2": {"along a": 31.5, "along c": 18.0, "mean": 25.2}, "mean_speed_1e5_m_s": 3.94, "ballistic_conductance_1e15_S_m2": {"(0001)": 0.367, "(10-10)": 0.258, "(11-20)": 0.26, "(10-11)": 0.331}}, "PBEsol": {"rho_lambda_1e-16_ohm_m2": {"along a": 32.6, "along c": 19.2, "mean": 26.4}, "mean_speed_1e5_m_s": 3.64, "ballistic_conductance_1e15_S_m2": {"(0001)": 0.346, "(10-10)": 0.248, "(11-20)": 0.25, "(10-11)": 0.313}}, "LAK": {"rho_lambda_1e-16_ohm_m2": {"along a": 32.2, "along c": 18.1, "mean": 25.5}, "mean_speed_1e5_m_s": 4.04, "ballistic_conductance_1e15_S_m2": {"(0001)": 0.365, "(10-10)": 0.253, "(11-20)": 0.255, "(10-11)": 0.327}}, "HSE06": {"rho_lambda_1e-16_ohm_m2": {"along a": 32.4, "along c": 17.6, "mean": 25.3}, "mean_speed_1e5_m_s": 4.56, "ballistic_conductance_1e15_S_m2": {"(0001)": 0.371, "(10-10)": 0.252, "(11-20)": 0.255, "(10-11)": 0.331}}, "r²SCAN with spin–orbit coupling": {"rho_lambda_1e-16_ohm_m2": {"along a": 33.0, "along c": 18.5, "mean": 26.1}, "mean_speed_1e5_m_s": 3.75, "ballistic_conductance_1e15_S_m2": {"(0001)": 0.354, "(10-10)": 0.246, "(11-20)": 0.248, "(10-11)": 0.32}}}, "at_0_K": {"Hall_coefficient_1e-10_m3_C": {"r²SCAN": {"equal_mean_free_paths": {"field along a": -18.2, "field along c": -9.12, "mean": -15.2}, "equal_relaxation_times": {"field along a": -23.0, "field along c": -12.4, "mean": -19.5}}}, "largest_change_of_a_component_with_finer_meshes_and_sheets_in_r²SCAN": {"equal_mean_free_paths": {"1e-10_m3_C": 0.046, "percent_of_the_largest_component": 0.3}, "equal_relaxation_times": {"1e-10_m3_C": 0.035, "percent_of_the_largest_component": 0.2}}}, "copper_calculated_likewise": {"Hall_coefficient_at_295_K_1e-10_m3_C": {"with_the_phonons'_scattering": {"r²SCAN": -0.399, "PBEsol": -0.389, "RPBE": -0.477}, "equal_mean_free_paths": {"r²SCAN": -0.357, "PBEsol": -0.358, "LAK": -0.35, "HSE06": -0.375}, "equal_relaxation_times": {"r²SCAN": -0.452, "PBEsol": -0.453, "LAK": -0.444, "HSE06": -0.472}}, "transverse_magnetoresistance_at_100_T_nm_percent": {"r²SCAN": 0.027, "PBEsol": 0.027, "LAK": 0.027, "HSE06": 0.028}}, "structure_in_r²SCAN": {"conventional_cell": {"lengths_A": [8.6679, 8.6679, 5.8661], "angles_deg": [90.0, 90.0, 120.0]}, "primitive_vectors_A": [[8.6679, 0.0, 0.0], [-4.3339, 7.5066, 0.0], [0.0, 0.0, 5.8661]], "fractional_sites": [["Zr", 0.3333, 0.6667, 0.0], ["Zr", 0.6667, 0.3333, 0.5], ["Zr", 0.6667, 0.3333, 0.0], ["Zr", 0.3333, 0.6667, 0.5], ["Zr", 0.2643, 0.0, 0.25], ["Zr", 0.0, 0.2643, 0.25], ["Zr", 0.7357, 0.7357, 0.25], ["Zr", 0.7357, 0.0, 0.75], ["Zr", 0.0, 0.7357, 0.75], ["Zr", 0.2643, 0.2643, 0.75], ["Ge", 0.0, 0.0, 0.0], ["Ge", 0.0, 0.0, 0.5], ["Sb", 0.6059, 0.0, 0.25], ["Sb", 0.0, 0.6059, 0.25], ["Sb", 0.3941, 0.3941, 0.25], ["Sb", 0.3941, 0.0, 0.75], ["Sb", 0.0, 0.3941, 0.75], ["Sb", 0.6059, 0.6059, 0.75]]}, "notes_on_the_results": {"doubts": ["In HSE06 the program warned of a possible lower state, with a gap or unpaired spins, though true metals can get that warning too. None was searched for."]}, "run_times": ["r²SCAN relaxation of the crystal, with a search for lower electronic states, in our DFT code (18 atoms): 191 s on 32 vCPUs (Intel Xeon).", "r²SCAN Fermi sheets at 295 K, with their orbits in a magnetic field, in our DFT code, in which at least one calculation stopped for want of memory: 202 s on 16 vCPUs (Intel Xeon).", "r²SCAN Fermi sheets at 295 K, with their orbits in a magnetic field, in our DFT code (18 atoms): 195 s on 16 vCPUs (Intel Xeon).", "r²SCAN Fermi sheets at 0 K, with their orbits in a magnetic field, in our DFT code, 2 runs (18 atoms): 39 to 158 s each on 16 vCPUs (AMD EPYC, Intel Xeon).", "PBEsol Fermi sheets at 295 K, with their orbits in a magnetic field, in our DFT code, in which at least one calculation stopped for want of memory: 148 s on 16 vCPUs (Intel Xeon).", "PBEsol Fermi sheets at 295 K, with their orbits in a magnetic field, in our DFT code (18 atoms): 149 s on 16 vCPUs (Intel Xeon).", "LAK Fermi sheets at 295 K, with their orbits in a magnetic field, in our DFT code, in which at least one calculation stopped for want of memory: 158 s on 16 vCPUs (Intel Xeon).", "LAK Fermi sheets at 295 K, with their orbits in a magnetic field, in our DFT code (18 atoms): 48 s on 16 vCPUs (AMD EPYC).", "HSE06 Fermi sheets at 295 K, with their orbits in a magnetic field, in our DFT code, in which at least one calculation stopped for want of memory: 346 s on 16 vCPUs (Intel Xeon).", "HSE06 Fermi sheets at 295 K, with their orbits in a magnetic field, in our DFT code (18 atoms): 194 s on 16 vCPUs (Intel Xeon).", "r²SCAN with spin–orbit coupling Fermi sheets at 295 K, with their orbits in a magnetic field, in our DFT code, in which at least one calculation stopped for want of memory: 1,035 s on 16 vCPUs (Intel Xeon).", "r²SCAN with spin–orbit coupling Fermi sheets at 295 K, with their orbits in a magnetic field, in our DFT code (18 atoms): 115 s on 16 vCPUs (Intel Xeon).", "r²SCAN Fermi sheets at 295 K, for the sum over their triangles, in our DFT code (18 atoms): 740 s on 16 vCPUs (Intel Xeon).", "PBEsol Fermi sheets at 295 K, for the sum over their triangles, in our DFT code, 2 runs (18 atoms): 100 to 376 s each on 16 vCPUs (AMD EPYC, Intel Xeon).", "LAK Fermi sheets at 295 K, for the sum over their triangles, in our DFT code (18 atoms): 78 s on 16 vCPUs (AMD EPYC).", "HSE06 Fermi sheets at 295 K, for the sum over their triangles, in our DFT code, 2 runs (18 atoms): 163 to 679 s each on 16 vCPUs (AMD EPYC, Intel Xeon).", "r²SCAN with spin–orbit coupling Fermi sheets at 295 K, for the sum over their triangles, in our DFT code (18 atoms): 289 s on 16 vCPUs (Intel Xeon)."]}